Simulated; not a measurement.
{"formula": "C15H16ClCuN3O2", "space_group": "P-1", "property": "electric field gradients and quadrupole couplings", "method": {"name": "r²SCAN+rVV10", "program": "dft", "known_error": "In our tests on 74 crystals, none a known magnet or with a U, 83 quadrupole couplings lay typically 10% from the measured ones, but small ones can be far off, and in four salts with nearly degenerate d orbitals Fe's Mössbauer splittings were mostly 1.6 to 3 times too large."}, "notes": ["The gradients are for atoms at rest. Vzz is the tensor's principal value of largest size. A coupling is the size of eQVzz/h, for the isotope's tabulated quadrupole moment Q (Stone, IAEA, INDC(NDS)-0833, 2021). A site's number counts its element's sites in the structure's order.", "The gradients are those of the magnetic state, whose order, uneven filling of the orbitals or slight distortion can give a site a gradient or an asymmetry that the structure's symmetry forbids. Where it makes a site's atoms differ, the largest is given. An NQR line leaves out the hyperfine field of that order, which would split it.", "Our tests had no ²H, and no ¹⁴N in a molecule. Where water or a CH₃, NH₃ or NH₄ group turns, a measured coupling is an average, and can be far smaller.", "The remaining notes are on the crystal's structure and ground state.", "r²SCAN binds monovalent Cu in oxides too weakly against divalent Cu and the metal, by about 0.1 eV for each Cu atom in our test against measurement. So it makes Cu₂O unstable against CuO and Cu, though the real one is stable. r²SCAN binds monovalent Cu in halides too weakly against divalent Cu and the metal, by 0.3 to 0.5 eV for each Cu atom in our tests against measurement. So it makes the real CuCl, CuBr and CuI unstable, and halides with less Cu too stable.", "Without a U, the gap in r²SCAN+rVV10 of a compound with moments on an open d shell can be several times too narrow.", "r²SCAN+rVV10 can choose the wrong magnetic order, or give one to a crystal that really has none."], "caution": "Some of these results are doubtful; see the notes after them.", "structure": {"cell": {"a": 7.043, "b": 9.269, "c": 11.142, "alpha": 85, "beta": 86.08, "gamma": 81.57}, "sites": [["N", "2i", 0.1696, 0.1282, 0.2366], ["N", "2i", 0.2211, 0.0446, 0.4572], ["N", "2i", 0.2574, 0.9719, 0.5658], ["H", "2i", 0.1333, 0.3962, 0.508], ["H", "2i", 0.1275, 0.3251, 0.9714], ["H", "2i", 0.1366, 0.5282, 0.1071], ["H", "2i", 0.1476, 0.0689, 0.066], ["H", "2i", 0.131, 0.2462, 0.6179], ["H", "2i", 0.163, 0.4683, 0.3242], ["H", "2i", 0.242, 0.8825, 0.792], ["H", "2i", 0.2455, 0.1248, 0.8542], ["H", "2i", 0.3517, 0.2921, 0.5536], ["H", "2i", 0.3201, 0.704, 0.965], ["H", "2i", 0.3808, 0.5452, 0.5502], ["H", "2i", 0.3893, 0.0475, 0.6774], ["H", "2i", 0.4407, -0.012, 0.8971], ["H", "2i", 0.4345, 0.4431, 0.93], ["H", "2i", 0.469, 0.1754, 0.8899], ["H", "2i", 0.4661, 0.3627, 0.7229], ["Cu", "2i", 0.2112, 0.9293, 0.322], ["C", "2i", 0.1408, 0.3037, 0.0677], ["C", "2i", 0.1439, 0.4151, 0.1426], ["C", "2i", 0.1532, 0.1609, 0.119], ["C", "2i", 0.1588, 0.3816, 0.2658], ["C", "2i", 0.1734, 0.236, 0.3113], ["C", "2i", 0.2028, 0.2864, 0.5344], ["C", "2i", 0.1982, 0.186, 0.4385], ["C", "2i", 0.2683, 0.8278, 0.5537], ["C", "2i", 0.2961, 0.7698, 0.777], ["C", "2i", 0.3135, 0.7251, 0.6598], ["C", "2i", 0.3387, 0.6685, 0.874], ["C", "2i", 0.372, 0.5777, 0.6415], ["C", "2i", 0.4017, 0.095, 0.8481], ["C", "2i", 0.4, 0.5222, 0.8544], ["C", "2i", 0.4166, 0.4764, 0.738], ["O", "2i", 0.2442, 0.7742, 0.455], ["O", "2i", 0.4716, 0.0953, 0.7254], ["Cl", "2i", 0.1313, 0.7975, 0.18]], "relaxed_in": "r²SCAN+rVV10", "starting_structure": "a measured one from the Crystallography Open Database"}, "values": {"sites": {"N1": {"Vzz_1e21_V_per_m2": -5.66, "asymmetry": 0.07, "isotope": "14N", "quadrupole_coupling_size_MHz": 2.8, "highest_NQR_line_MHz": 2.15}, "N2": {"Vzz_1e21_V_per_m2": -6.5, "asymmetry": 0.46, "isotope": "14N", "quadrupole_coupling_size_MHz": 3.21, "highest_NQR_line_MHz": 2.78}, "N3": {"Vzz_1e21_V_per_m2": 8.24, "asymmetry": 0.53, "isotope": "14N", "quadrupole_coupling_size_MHz": 4.07, "highest_NQR_line_MHz": 3.59}, "H1": {"Vzz_1e21_V_per_m2": 2.87, "asymmetry": 0.04, "isotope": "2H", "quadrupole_coupling_size_MHz": 0.198, "highest_NQR_line_MHz": 0.151}, "H2": {"Vzz_1e21_V_per_m2": 2.86, "asymmetry": 0.06, "isotope": "2H", "quadrupole_coupling_size_MHz": 0.197, "highest_NQR_line_MHz": 0.151}, "H3": {"Vzz_1e21_V_per_m2": 2.8, "asymmetry": 0.02, "isotope": "2H", "quadrupole_coupling_size_MHz": 0.194, "highest_NQR_line_MHz": 0.146}, "H4": {"Vzz_1e21_V_per_m2": 2.75, "asymmetry": 0.06, "isotope": "2H", "quadrupole_coupling_size_MHz": 0.19, "highest_NQR_line_MHz": 0.145}, "H5": {"Vzz_1e21_V_per_m2": 2.7, "asymmetry": 0.04, "isotope": "2H", "quadrupole_coupling_size_MHz": 0.187, "highest_NQR_line_MHz": 0.142}, "H6": {"Vzz_1e21_V_per_m2": 2.86, "asymmetry": 0.06, "isotope": "2H", "quadrupole_coupling_size_MHz": 0.197, "highest_NQR_line_MHz": 0.151}, "H7": {"Vzz_1e21_V_per_m2": 2.9, "asymmetry": 0.04, "isotope": "2H", "quadrupole_coupling_size_MHz": 0.2, "highest_NQR_line_MHz": 0.152}, "H8": {"Vzz_1e21_V_per_m2": 2.61, "asymmetry": 0.08, "isotope": "2H", "quadrupole_coupling_size_MHz": 0.18, "highest_NQR_line_MHz": 0.139}, "H9": {"Vzz_1e21_V_per_m2": 2.74, "asymmetry": 0.05, "isotope": "2H", "quadrupole_coupling_size_MHz": 0.19, "highest_NQR_line_MHz": 0.144}, "H10": {"Vzz_1e21_V_per_m2": 2.77, "asymmetry": 0.06, "isotope": "2H", "quadrupole_coupling_size_MHz": 0.192, "highest_NQR_line_MHz": 0.147}, "H11": {"Vzz_1e21_V_per_m2": 2.9, "asymmetry": 0.04, "isotope": "2H", "quadrupole_coupling_size_MHz": 0.201, "highest_NQR_line_MHz": 0.152}, "H12": {"Vzz_1e21_V_per_m2": 3.06, "asymmetry": 0.17, "isotope": "2H", "quadrupole_coupling_size_MHz": 0.211, "highest_NQR_line_MHz": 0.168}, "H13": {"Vzz_1e21_V_per_m2": 2.67, "asymmetry": 0.08, "isotope": "2H", "quadrupole_coupling_size_MHz": 0.185, "highest_NQR_line_MHz": 0.142}, "H14": {"Vzz_1e21_V_per_m2": 2.89, "asymmetry": 0.05, "isotope": "2H", "quadrupole_coupling_size_MHz": 0.2, "highest_NQR_line_MHz": 0.152}, "H15": {"Vzz_1e21_V_per_m2": 2.75, "asymmetry": 0.08, "isotope": "2H", "quadrupole_coupling_size_MHz": 0.19, "highest_NQR_line_MHz": 0.147}, "H16": {"Vzz_1e21_V_per_m2": 2.78, "asymmetry": 0.07, "isotope": "2H", "quadrupole_coupling_size_MHz": 0.192, "highest_NQR_line_MHz": 0.148}, "Cu": {"Vzz_1e21_V_per_m2": -9.86, "asymmetry": 0.33, "Vzz_axis": "at 86° to its shortest bond (to N)", "isotope": "63Cu", "quadrupole_coupling_size_MHz": 52.5, "highest_NQR_line_MHz": 26.7}, "C1": {"Vzz_1e21_V_per_m2": 2.97, "asymmetry": 0.09}, "C2": {"Vzz_1e21_V_per_m2": 4.05, "asymmetry": 0.05}, "C3": {"Vzz_1e21_V_per_m2": 3.21, "asymmetry": 0.82}, "C4": {"Vzz_1e21_V_per_m2": 3.07, "asymmetry": 0.15}, "C5": {"Vzz_1e21_V_per_m2": -2.37, "asymmetry": 0.86}, "C6": {"Vzz_1e21_V_per_m2": 1.1, "asymmetry": 0.53}, "C7": {"Vzz_1e21_V_per_m2": 2.29, "asymmetry": 0.59}, "C8": {"Vzz_1e21_V_per_m2": 3.24, "asymmetry": 0.7}, "C9": {"Vzz_1e21_V_per_m2": 3.16, "asymmetry": 0.12}, "C10": {"Vzz_1e21_V_per_m2": 2.38, "asymmetry": 0.6}, "C11": {"Vzz_1e21_V_per_m2": 3.04, "asymmetry": 0.06}, "C12": {"Vzz_1e21_V_per_m2": 3.19, "asymmetry": 0.14}, "C13": {"Vzz_1e21_V_per_m2": 4.03, "asymmetry": 0.11}, "C14": {"Vzz_1e21_V_per_m2": 3.19, "asymmetry": 0.14}, "C15": {"Vzz_1e21_V_per_m2": 3.27, "asymmetry": 0.03}, "O1": {"Vzz_1e21_V_per_m2": 10.6, "asymmetry": 0.87, "isotope": "17O", "quadrupole_coupling_size_MHz": 6.58, "highest_NQR_line_MHz": 1.78}, "O2": {"Vzz_1e21_V_per_m2": -16.6, "asymmetry": 0.9, "isotope": "17O", "quadrupole_coupling_size_MHz": 10.3, "highest_NQR_line_MHz": 2.76}, "Cl": {"Vzz_1e21_V_per_m2": 11.4, "asymmetry": 0.16, "isotope": "35Cl", "quadrupole_coupling_size_MHz": 22.5, "highest_NQR_line_MHz": 11.3}}}, "ground_state": {"method": "r²SCAN+rVV10", "program": "dft", "energy_above_hull_meV_per_atom": 223, "magnetic_order": "ferromagnetic", "kind_of_order_is_decided_in_this_method": false}, "notes_on_the_results": {"notes": ["By Löwdin's projections, Cu's d orbitals hold 9.33 electrons, and dxy + dx²−y² − (dxz + dyz)/2 − dz² is −0.53, with z along the axis of Vzz. These counts move charge from anions to cations, so they compare only between sites with like neighbours, and to about 0.03 electron. A positive imbalance makes Vzz more positive, but uneven p orbitals, which aren't counted, often outweigh it.", "Where the asymmetry is near 1, Vzz's sign and axis say little.", "The remaining notes are on the crystal's structure and ground state.", "The magnetic order is undecided, since the lowest states are too close to rank with confidence."]}, "run_times": {"this_property": ["r²SCAN+rVV10 single point with electric field gradients (76 atoms, 60 k-points, spin-polarised): 2.8 min on 16 vCPUs (Intel Xeon).", "r²SCAN+rVV10 single point (76 atoms, 60 k-points, spin-polarised): 2.9 min on 16 vCPUs (Intel Xeon).", "Together these used 92 vCPU-minutes."]}}